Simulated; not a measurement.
{"guest": "B", "face": "RhAl(110)", "about": "B on the face and between the atoms under it. That bears on whether it gathers at the face of a growing film of RhAl, or is buried in it. The face was cut from the crystal with a = 2.99 Å, with Al and Rh outermost.", "coverage": "1 B atom in the cell, or 1.3 on each nm²", "method": "Plane-wave PAW DFT in VASP 6.6.1, with its usual datasets at 450 eV. rev-vdW-DF2 made the structures, from the proposals of the learned potential PET-MAD. RPBE, BEEF-vdW and r²SCAN+rVV10 are single points on those, with all lengths scaled to each one's own lattice. The face is an ideal one, in a small cell with no other defect, and energies are electronic unless they say otherwise. The slab is Al36Rh36, 10.7 Å thick with its lowest 24 atoms held, in a cell of 0.76 nm² by 24.1 Å. Its k-mesh is 3×3 for structures and 4×4 shifted for energies, which are extrapolated from a Gaussian smearing of 0.2 eV, and have a dipole correction. The slab's runs have no spin, and each state was tested for a magnet from one start in rev-vdW-DF2. Against rev-vdW-DF2's, lengths are +1.1% in RPBE, +0.7% in BEEF-vdW, -0.5% in r²SCAN+rVV10. A depth is measured from the surface that a ball of radius 4 Å traces as it rolls over the film's nuclei. An atom is on the face where that is negative, shallow down to 2.15 Å, and deep from there to 4.3 Å.", "search": "PET-MAD relaxed 126 starts of the atom, on the face and under it, and found 12 minima that leave the other atoms on their sites. DFT relaxed the lowest few of each zone, and also started in up to three shallow holes where PET-MAD has no minimum. A zone's state is the lowest that ended there. Any structure in which whole planes of the film had slid was set aside, even if lower, since these values are for the unfaulted film. PET-MAD then tried 24 bands between near minima, and 48 pushes of the atom. A top is the highest saddle that DFT converged on the lowest route that was found between two states, and was followed down on both sides. A route may begin at any site on the face whose depth is less than −0.8 Å, since moves along the face are taken to be easier. A lower state or route may exist, and a hop this near the face needn't have the bulk's barrier. Last, as a test, each buried state with a film atom over 0.6 Å off its clean site was shaken at random, by about 0.08 Å an atom, and relaxed again. One such shake can miss an unstable state.", "known_errors": ["Our check against measurements, mostly quoted ones, had only lone atoms in pure metals, with no halogen and only two on a lattice site. It added the interstitials' zero-point energies. For the deepest H's energy against the enthalpy of solution in the bulk, in 14 cases (H), rev-vdW-DF2 was off by a mean 0.11 eV (24% of their mean size), and by 21% in the changes between them, which met our mark. The first figure is 42% in RPBE, 52% in BEEF-vdW and 23% in r²SCAN+rVV10. For the face's state against the deepest, beside the enthalpy of segregation, in 15 cases (C, S, Si and H), rev-vdW-DF2 was off by a mean 0.29 eV (23% of their mean size), and by 56% in the changes between them, which missed our mark. The first figure is 25% in RPBE, 25% in BEEF-vdW and 30% in r²SCAN+rVV10. Those on a lattice site were off by 0.70 eV (50%) and 0.75 eV (79%), against measurements that we had marked beforehand as weak.", "For the barriers against measured ones, most of which are of diffusion in the bulk and were set beside the inner hop's, in 15 cases (C, H, N and O), rev-vdW-DF2 was off by a mean 0.24 eV (18% of their mean size), and by 34% in the changes between them, which missed our mark. The first figure is 17% in RPBE, 19% in BEEF-vdW and 19% in r²SCAN+rVV10.", "In random samples, the differences between a case's states and tops moved by a mean 0.01 eV (1% of their mean size) and at most 0.10 eV, in 174 cases, with two more k-points each way in rev-vdW-DF2. Lone atoms' formation energies then moved by a mean 0.01 eV (1% of their mean size) and at most 0.14 eV, in 171 cases. The Bader charges' grid wasn't tested.", "Our DFT code, a second code with its own datasets, differed on the energies between states and tops by a mean 0.02 eV (1% of their mean size) and at most 0.14 eV, in 122 cases, and in r²SCAN+rVV10 by a mean 0.02 eV (1% of their mean size) and at most 0.15 eV, in 122 cases. It didn't repeat the formation energies.", "On lattice sites, a larger slab moved those differences in rev-vdW-DF2 by a mean 0.11 eV (13% of their mean size) and at most 0.53 eV, in 18 cases, and the formation energies by a mean 0.09 eV (5% of their mean size) and at most 0.59 eV, in 20 cases.", "Between the atoms, a larger slab moved those differences in rev-vdW-DF2 by a mean 0.08 eV (4% of their mean size) and at most 0.37 eV, in 9 cases, and the formation energies by a mean 0.05 eV (4% of their mean size) and at most 0.20 eV, in 9 cases.", "With three times the starts, on the same potential, 1 of 119 states and 1 of 15 tops were new or over 0.05 eV lower."], "states": {"on the face": {"formation_energy_eV": {"from": "BH3 less 3/2 H2, in the gas", "rev-vdW-DF2": -0.4, "RPBE": -0.15, "BEEF-vdW": -0.09, "r²SCAN+rVV10": -0.41, "range": "0.32 eV, 122% of their mean size", "signs": "agree"}, "in_rev-vdW-DF2": {"depth_Å": -1.53, "height_over_the_clean_face's_outermost_atoms_Å": 1.14, "nearest_neighbours_Å": {"Rh": [1.93, 1.93]}, "bader_charge_e": 0.04, "largest_move_of_a_film_atom_Å": 0.1, "strain_energy_of_the_film_without_its_guests_on_the_structures_mesh_eV": 0.22, "wavenumbers_cm-1": "259 554 595", "it_and_its_neighbours_Å": "B 0.00 0.00 1.14; Rh -0.49 1.39 -0.12; Rh 0.49 -1.39 -0.12"}}, "shallow": {"formation_energy_eV": {"from": "BH3 less 3/2 H2, in the gas", "rev-vdW-DF2": 0.32, "RPBE": 0.67, "BEEF-vdW": 0.68, "r²SCAN+rVV10": 0.57, "range": "0.36 eV, 64% of their mean size", "signs": "agree"}, "energy_over_that_on_the_face_eV": {"rev-vdW-DF2": 0.72, "RPBE": 0.81, "BEEF-vdW": 0.77, "r²SCAN+rVV10": 0.99, "range": "0.27 eV, 33% of their mean size", "signs": "agree"}, "in_rev-vdW-DF2": {"depth_Å": 0.76, "height_over_the_clean_face's_outermost_atoms_Å": -0.78, "nearest_neighbours_Å": {"Rh": [2.07, 2.07, 2.16, 2.17], "Al": [2.18, 2.23]}, "bader_charge_e": -0.48, "largest_move_of_a_film_atom_Å": 1.19, "strain_energy_of_the_film_without_its_guests_on_the_structures_mesh_eV": 1.62, "wavenumbers_cm-1": "471 482 552", "it_and_its_neighbours_Å": "B 0.00 0.00 -0.78; Rh 1.76 -0.92 -0.20; Rh 0.81 1.82 -0.20; Rh -1.15 1.14 -2.22; Rh -0.18 -1.62 -2.22; Al 1.46 0.51 -2.32; Al -1.21 -0.45 1.03"}}, "deep": {"formation_energy_eV": {"from": "BH3 less 3/2 H2, in the gas", "rev-vdW-DF2": 2.11, "RPBE": 2.26, "BEEF-vdW": 2.31, "r²SCAN+rVV10": 2.54, "range": "0.43 eV, 19% of their mean size", "signs": "agree"}, "energy_over_that_on_the_face_eV": {"rev-vdW-DF2": 2.51, "RPBE": 2.4, "BEEF-vdW": 2.4, "r²SCAN+rVV10": 2.95, "range": "0.55 eV, 21% of their mean size", "signs": "agree"}, "in_rev-vdW-DF2": {"depth_Å": 2.98, "height_over_the_clean_face's_outermost_atoms_Å": -3.16, "nearest_neighbours_Å": {"Al": [2.02, 2.04], "Rh": [2.06, 2.07, 2.08, 2.08]}, "bader_charge_e": -0.73, "largest_move_of_a_film_atom_Å": 0.74, "strain_energy_of_the_film_without_its_guests_on_the_structures_mesh_eV": 1.99, "wavenumbers_cm-1": "540 558 758", "it_and_its_neighbours_Å": "B 0.00 0.00 -3.16; Al -1.17 -0.41 -1.57; Al 1.41 0.50 -4.54; Rh 0.58 1.75 -2.24; Rh 1.56 -1.00 -2.24; Rh -1.32 1.12 -4.32; Rh -0.32 -1.70 -4.32"}}}, "barriers": {"rates": "By transition-state theory for one atom, at kT/h over the highest in free energy of the top and the two states, with no tunnelling or count of equivalent paths. Only that atom vibrates, harmonically and as in rev-vdW-DF2, with modes under 50 cm⁻¹ raised to that. At a top it has the two modes across its own motion.", "°C": [200, 300, 400], "from the face to the shallow state": {"route": "PET-MAD's route has 2 saddles, of which DFT tried the highest 2.", "inward": {"barrier_eV": {"rev-vdW-DF2": 0.92, "RPBE": 0.87, "BEEF-vdW": 0.85, "r²SCAN+rVV10": 1.07, "range": "0.22 eV, 24% of their mean size"}, "rev-vdW-DF2_zero_point_change_to_the_top_eV": 0.0, "rev-vdW-DF2_prefactor_at_300_°C_per_s": "4.8e+12", "log10_rate_constant_per_s": {"rev-vdW-DF2": [2.9, 4.6, 5.8], "RPBE": [3.4, 5.0, 6.2], "BEEF-vdW": [3.6, 5.2, 6.3], "r²SCAN+rVV10": [1.2, 3.2, 4.6], "range": [2.4, 2.0, 1.7]}}, "outward": {"barrier_eV": {"rev-vdW-DF2": 0.2, "RPBE": 0.06, "BEEF-vdW": 0.08, "r²SCAN+rVV10": 0.08, "range": "0.14 eV, 133% of their mean size"}, "rev-vdW-DF2_zero_point_change_to_the_top_eV": 0.0, "rev-vdW-DF2_prefactor_at_300_°C_per_s": "6.3e+12", "log10_rate_constant_per_s": {"rev-vdW-DF2": [10.7, 11.1, 11.4], "RPBE": [12.2, 12.3, 12.4], "BEEF-vdW": [12.0, 12.1, 12.2], "r²SCAN+rVV10": [11.9, 12.1, 12.2], "range": [1.5, 1.2, 1.0]}}, "top_in_rev-vdW-DF2": {"depth_Å": -0.52, "height_over_the_clean_face's_outermost_atoms_Å": 0.24, "nearest_neighbours_Å": {"Rh": [2.0, 2.0], "Al": [2.01, 2.01]}, "bader_charge_e": -0.93, "largest_move_of_a_film_atom_Å": 0.57, "strain_energy_of_the_film_without_its_guests_on_the_structures_mesh_eV": 1.35, "wavenumbers_cm-1": "626 808", "it_and_its_neighbours_Å": "B 0.00 0.00 0.24; Rh -1.86 -0.65 -0.15; Rh 1.86 0.65 -0.15; Al -0.68 1.89 0.24; Al 0.67 -1.89 0.25"}, "minima_on_its_two_sides_in_rev-vdW-DF2": {"outer": {"is": "on the face", "depth_Å": -1.28, "eV_against_the_top_on_the_structures_mesh": -0.14}, "inner": {"is": "shallow", "depth_Å": 0.13, "eV_against_the_top_on_the_structures_mesh": -0.09}}}, "from the shallow state to the deep state": {"route": "PET-MAD's route has 4 saddles, of which DFT tried the highest 3. DFT tried the tops of 3 routes.", "inward": {"barrier_eV": {"rev-vdW-DF2": 2.34, "RPBE": 2.14, "BEEF-vdW": 2.19, "r²SCAN+rVV10": 2.55, "range": "0.41 eV, 18% of their mean size"}, "rev-vdW-DF2_zero_point_change_to_the_top_eV": -0.01, "rev-vdW-DF2_prefactor_at_300_°C_per_s": "6.7e+12", "log10_rate_constant_per_s": {"rev-vdW-DF2": [-12.0, -7.6, -4.6], "RPBE": [-9.9, -5.9, -3.1], "BEEF-vdW": [-10.4, -6.3, -3.4], "r²SCAN+rVV10": [-14.2, -9.5, -6.1], "range": [4.3, 3.6, 3.0]}}, "outward": {"barrier_eV": {"rev-vdW-DF2": 0.55, "RPBE": 0.55, "BEEF-vdW": 0.55, "r²SCAN+rVV10": 0.58, "range": "0.03 eV, 5% of their mean size"}, "rev-vdW-DF2_zero_point_change_to_the_top_eV": -0.03, "rev-vdW-DF2_prefactor_at_300_°C_per_s": "8.7e+12", "log10_rate_constant_per_s": {"rev-vdW-DF2": [7.4, 8.4, 9.1], "RPBE": [7.4, 8.4, 9.1], "BEEF-vdW": [7.4, 8.4, 9.1], "r²SCAN+rVV10": [7.0, 8.1, 8.9], "range": [0.4, 0.3, 0.2]}}, "top_in_rev-vdW-DF2": {"depth_Å": 2.85, "height_over_the_clean_face's_outermost_atoms_Å": -3.02, "nearest_neighbours_Å": {"Rh": [1.93, 1.99, 2.14], "Al": [2.06, 2.06]}, "bader_charge_e": -0.48, "largest_move_of_a_film_atom_Å": 0.53, "strain_energy_of_the_film_without_its_guests_on_the_structures_mesh_eV": 2.32, "wavenumbers_cm-1": "617 696", "it_and_its_neighbours_Å": "B 0.00 0.00 -3.02; Rh 1.41 -0.65 -1.87; Rh -0.86 -1.16 -4.38; Al 0.81 1.05 -4.59; Al -1.62 0.15 -1.75; Rh 0.16 2.01 -2.29"}, "minima_on_its_two_sides_in_rev-vdW-DF2": {"outer": {"is": "deep", "depth_Å": 2.95, "eV_against_the_top_on_the_structures_mesh": -0.34}, "inner": {"is": "deep", "depth_Å": 2.98, "eV_against_the_top_on_the_structures_mesh": -0.57}}}}, "doubts": ["Some of these results are doubtful; see the notes after them."], "notes_on_the_results": {"doubts": ["The top before the shallow state may be a magnet, as its test with spin gave no usable energy."]}, "run_times": ["rev-vdW-DF2 single points on a crystal at several volumes in VASP (2 atoms): 419 s on 16 vCPUs (AMD EPYC).", "RPBE single points on a crystal at several volumes in VASP (2 atoms): 27 s on 16 vCPUs (AMD EPYC).", "BEEF-vdW single points on a crystal at several volumes in VASP (2 atoms): 402 s on 16 vCPUs (AMD EPYC).", "r²SCAN+rVV10 single points on a crystal at several volumes in VASP (2 atoms): 111 s on 16 vCPUs (AMD EPYC).", "a search with the learned potential PET-MAD, 6 runs (72 to 73 atoms): 22 to 1,012 s each on 16 vCPUs (AMD EPYC, Intel Xeon).", "rev-vdW-DF2 relaxation of a slab in VASP, with the learned potential PET-MAD choosing the steps, 14 runs (72 to 73 atoms): 501 to 2,873 s each on 16 vCPUs (AMD EPYC, Intel Xeon).", "rev-vdW-DF2 single point on a slab in VASP, with Bader's charges by critic2, 7 runs (72 to 73 atoms): 408 to 995 s each on 16 vCPUs (AMD EPYC, Intel Xeon).", "RPBE, BEEF-vdW and r²SCAN+rVV10 single points on a slab in VASP, 6 runs (72 to 73 atoms): 2,477 to 4,047 s each on 16 vCPUs (AMD EPYC, Intel Xeon).", "rev-vdW-DF2 test for spin in VASP (72 atoms): 9,857 s on 16 vCPUs (AMD EPYC).", "rev-vdW-DF2 test for spin, force constants of a guest, and single point without it in VASP, 5 runs (73 atoms): 2,878 to 7,582 s each on 16 vCPUs (AMD EPYC, Intel Xeon).", "rev-vdW-DF2 search for a saddle in VASP, with the learned potential PET-MAD choosing the steps, 7 runs (73 atoms): 1,734 to 2,670 s each on 16 vCPUs (AMD EPYC, Intel Xeon).", "rev-vdW-DF2 relaxations from a saddle's two sides in VASP, with the learned potential PET-MAD choosing the steps, 2 runs (73 atoms): 1,888 to 2,872 s each on 16 vCPUs (AMD EPYC, Intel Xeon).", "rev-vdW-DF2 relaxation of a molecule, and its single points in four functionals, in VASP, 2 runs (2 to 4 atoms): 132 to 462 s each on 16 vCPUs (AMD EPYC)."]}